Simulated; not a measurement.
{"formula": "Gd2HgPb3", "space_group": "Cmmm", "property": "electric field gradients and quadrupole couplings", "method": {"name": "r²SCAN", "program": "dft", "known_error": "These runs use the DFT code's usual PAW data, as the ground state did."}, "notes": ["The gradients are for atoms at rest. Vzz is the tensor's principal value of largest size. A coupling is the size of eQVzz/h, for the isotope's tabulated quadrupole moment Q (Stone, IAEA, INDC(NDS)-0833, 2021). A site's number counts its element's sites in the structure's order.", "Spin–orbit coupling is left out, which can move the gradients at and beside Gd, Hg and Pb. In our tests it moved some heavy elements' by next to nothing, and Bi's in Bi₂Se₃ by over half.", "The gradient at Gd is less sure than the known error says: in our tests on three metals, Gd's was 0.4 to 1.6 times the measured one.", "We haven't compared a gradient at Hg, Pb1 and Pb2 with measurement, so the known error doesn't cover it.", "The gradients are those of the magnetic state, whose order, uneven filling of the orbitals or slight distortion can give a site a gradient or an asymmetry that the structure's symmetry forbids. Where it makes a site's atoms differ, the largest is given. An NQR line leaves out the hyperfine field of that order, which would split it.", "The remaining notes are on the crystal's structure and ground state.", "r²SCAN can choose the wrong magnetic order in a metal."], "caution": "Some of these results are doubtful; see the notes after them.", "values": {"sites": {"Gd": {"Vzz_1e21_V_per_m2": -2.42, "asymmetry": 0.78, "isotope": "155Gd", "quadrupole_coupling_size_MHz": 74.3, "highest_NQR_line_MHz": 40.7}, "Hg": {"Vzz_1e21_V_per_m2": -12.4, "asymmetry": 0.77, "Vzz_axis": "along c", "isotope": "201Hg", "quadrupole_coupling_size_MHz": 116, "highest_NQR_line_MHz": 63.7}, "Pb1": {"Vzz_1e21_V_per_m2": 68.4, "asymmetry": 0.02}, "Pb2": {"Vzz_1e21_V_per_m2": 53.9, "asymmetry": 0.52}}}, "structure": {"cell": {"a": 4.534, "b": 15.623, "c": 4.68}, "sites": [["Gd", "4i", 0, 0.3515, 0], ["Hg", "2c", 0.5, 0, 0.5], ["Pb", "2a", 0, 0, 0], ["Pb", "4j", 0, 0.176, 0.5]], "relaxed_in": "r²SCAN", "starting_structure": "a guess, made by putting other elements into another crystal's structure, and relaxing or resizing it with learned potentials"}, "ground_state": {"method": "r²SCAN", "program": "dft", "energy_above_hull_meV_per_atom": 0, "magnetic_order": "antiferromagnetic"}, "notes_on_the_results": {"notes": ["At Hg, a coarser mesh of k-points changes the gradient by 5%.", "At Gd, Pb1 and Pb2, a coarser mesh of k-points may change the gradient by up to a quarter, or by 0.04 × 10²¹ V/m² where it is small."]}, "run_times": {"this_property": ["r²SCAN single point with electric field gradients (12 atoms, 540 k-points, spin-polarised): 2.3 min on 16 vCPUs (Intel Xeon).", "r²SCAN single point with electric field gradients on a coarser k-mesh as a check (12 atoms, 288 k-points, spin-polarised): 86 s on 16 vCPUs (Intel Xeon).", "Together these used 60 vCPU-minutes."]}}